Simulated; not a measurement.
{"material": "TiIr₃ on SiGe(110)", "family": "metallic compounds on silicon and germanium", "design": {"semiconductor": "SiGe", "face": "(110)", "contact": "TiIr3"}, "name": "TiIr₃ on SiGe(110)", "semiconductor": "SiGe", "semiconductor_face": "(110)", "contact": "TiIr3", "contact_structure": "relaxed from COD 1523588", "contact_space_group": "Pm-3m", "spin": "none, so any magnetic order is left out", "terminating_element": null, "segregated_element": null, "method": "Periodic cells of alternating semiconductor and contact, each with two interfaces and its own orientation of the contact, which takes the strain. The learned potential PET-MAD chose each cell's endings and arrangement. Our DFT code then relaxed all but the semiconductor's middle in r²SCAN (PAW, 480 eV). A barrier joins r²SCAN's Fermi level to the bulk's HSE06 band edges through the electrostatic potential in that middle, with spin–orbit coupling in the valence edge. It and the interface energy are means of the cell's two interfaces. The interface energy is against the bulk semiconductor and the strained contact, whose strain energy is the learned potential's, at the chemical potentials given, which are in the middle of any range that is left free, and against the pure element for any added atoms. That with no reservoir has each cell at the potentials that favour it least, of those that the two crystals allow. A relaxation has settled once its forces are under 0.12 eV/Å and the next step promises under 0.03 eV, or once they are under 0.35 eV/Å and two steps have gained under 0.03 eV.", "check_against_measurements": {"summary": "This method failed its comparison with measurements on such contacts. Against published barriers of 12 compound contacts on Si and Ge, half of them sputtered nitrides and most with one reading, it was 0.30 eV off (root mean square). The difference between two contacts was 0.36 eV off, which is worse than the 0.26 eV of predicting none, and had the right sign in only 7 of 18 pairs that differ by 0.2 eV or more. Three of the nitrides, including the worst miss, had an amorphous layer at the interface, which the calculation lacks, but it fails without them too. SiGe and interface energies are unchecked. So these values are this method's, and aren't known to be a real contact's.", "properties": {}}, "notes": ["every interface is clean and at 0 K; the search lets the outer 3 to 4 Å of each crystal mix, which for a reactive metal can take up most or all of the contact, as that may be only 11 Å thick", "the search is short and can miss the lowest arrangement, and the barriers have no image lowering or band bending", "the k-mesh is shifted to leave out the zone's centre, so states at a band's very edge aren't sampled; a negative barrier means that the Fermi level lies in the band, and its size is rough", "VASP supplied the band edges' small steps from the k-mesh to the true extrema, and the spin–orbit shift", "SiGe is an ordered crystal, which stands for the alloy with equal parts"], "caution": "Some of these results are doubtful; see the notes after them.", "electron_barrier_eV": 0.74, "hole_barrier_eV": 0.29, "hse06_band_gap_eV": 1.03, "interface_energy_J_per_m2": 0.06, "interface_energy_with_no_reservoir_J_per_m2": 0.22, "values_are": "means over the cells", "cells_without_a_result": 0, "barrier_standard_error_eV": 0.18, "barrier_standard_error_is": "from the difference between a cell's two interfaces", "chemical_potentials_against_the_elements_eV": {"Si": 0.01, "Ge": 0.01, "Ti": -1.59, "Ir": -0.52}, "cells": [{"contact_face": "(110)", "contact_strains_percent": [1.8, 1.8], "area_angstrom2": 43.5, "formula": "Ge26Ir30Si28Ti10", "electron_barrier_eV": 0.74, "hole_barrier_eV": 0.3, "interface_energy_J_per_m2": -0.08, "rough_electron_barriers_at_the_semiconductors_upper_and_lower_faces_from_the_field_in_its_middle_eV": [0.4, 1.08], "k_mesh": [4, 4, 1], "largest_force_eV_per_angstrom": 0.095, "relaxation_settled": true, "thickest_mixed_layer_angstrom": 2.7, "contact_atoms": 40, "contact_atoms_over_3.6_angstrom_from_the_semiconductors": 20, "structure_from_the_learned_potential": {"lattice_angstrom": [[3.921, 5.545, 0.0], [-3.921, 5.545, 0.0], [-0.013, 2.224, 39.182]], "species": ["Ir", "Ir", "Ir", "Ir", "Ti", "Ti", "Ir", "Ir", "Si", "Ge", "Ge", "Si", "Si", "Ir", "Ir", "Ir", "Si", "Ge", "Ge", "Ge", "Si", "Si", "Ge", "Si", "Si", "Ge", "Ge", "Si", "Si", "Ge", "Ge", "Si", "Si", "Ge", "Ge", "Si", "Si", "Ge", "Ge", "Si", "Si", "Ge", "Ge", "Si", "Si", "Ge", "Ge", "Si", "Si", "Ge", "Ge", "Si", "Si", "Ge", "Ge", "Si", "Si", "Ge", "Ge", "Ge", "Ge", "Si", "Si", "Ir", "Si", "Si", "Ir", "Ir", "Ti", "Ti", "Ir", "Ir", "Ir", "Ir", "Ir", "Ir", "Ti", "Ti", "Ir", "Ir", "Ir", "Ir", "Ti", "Ti", "Ir", "Ir", "Ir", "Ir", "Ir", "Ir", "Ti", "Ti", "Ir", "Ir"], "cartesian_positions_angstrom": [[-1.954, 3.402, -17.284], [1.968, 6.088, -17.27], [-1.953, 6.181, -17.236], [1.968, 3.376, -17.228], [-0.04, 4.799, -16.064], [0.054, 10.345, -16.062], [-0.023, 1.955, -15.772], [0.037, 7.501, -15.773], [1.967, 6.362, -14.883], [-1.952, 3.316, -14.796], [1.967, 2.946, -14.712], [-0.314, 6.529, -13.499], [0.323, 0.986, -13.494], [-1.956, 4.815, -12.981], [1.96, 6.056, -12.625], [-1.955, 7.866, -12.319], [1.962, 8.26, -11.88], [0.307, 4.182, -11.793], [-0.296, 9.731, -11.793], [-1.955, 6.929, -10.014], [0.025, 5.539, -9.802], [-0.015, 11.084, -9.8], [1.967, 6.989, -9.754], [-1.956, 8.255, -7.941], [-1.956, 2.839, -7.821], [0.044, 4.159, -7.836], [-0.033, 9.703, -7.836], [-3.928, 5.548, -5.881], [0.01, 5.548, -5.881], [-1.957, 6.933, -5.914], [1.964, 6.947, -5.886], [-1.96, 8.317, -3.921], [-1.96, 2.772, -3.921], [0.0, 9.703, -3.921], [0.0, 4.158, -3.921], [0.0, 0.0, -1.96], [0.0, 5.545, -1.96], [-1.96, 6.931, -1.96], [1.96, 6.931, -1.96], [-1.96, 8.317, 0.0], [-1.96, 2.772, 0.0], [0.0, 9.703, 0.0], [0.0, 4.158, 0.0], [-3.921, 5.545, 1.96], [0.0, 5.545, 1.96], [-1.96, 6.931, 1.96], [1.96, 6.931, 1.96], [1.96, 2.772, 3.921], [-1.96, 2.772, 3.921], [0.0, 9.703, 3.921], [0.0, 4.158, 3.921], [-3.929, 5.526, 5.921], [0.002, 5.526, 5.921], [-1.962, 6.872, 5.802], [1.958, 6.929, 5.895], [1.956, 2.855, 7.595], [-1.965, 2.738, 7.885], [-0.012, 4.164, 7.916], [0.004, 9.711, 7.917], [-1.958, 7.42, 9.68], [1.957, 6.906, 9.856], [0.166, 5.27, 10.12], [3.747, 5.272, 10.12], [-1.964, 5.587, 11.088], [1.959, 3.465, 11.434], [-1.963, 3.164, 11.454], [-0.002, 4.208, 12.345], [-0.001, 9.753, 12.347], [0.014, 1.39, 12.578], [-0.014, 6.934, 12.579], [1.956, 2.791, 13.78], [1.957, 5.58, 13.778], [-1.963, 2.771, 13.795], [-1.963, 5.601, 13.805], [-0.006, 6.98, 15.141], [0.002, 1.435, 15.142], [-0.002, 4.206, 15.194], [-0.007, 9.75, 15.194], [1.957, 5.585, 16.495], [-1.964, 5.573, 16.505], [1.956, 2.809, 16.52], [-1.964, 2.816, 16.513], [-0.009, 1.431, 17.854], [-0.004, 6.976, 17.853], [0.002, 4.202, 17.861], [-0.006, 9.747, 17.861], [1.956, 2.812, 19.231], [-1.964, 2.823, 19.212], [-1.964, 5.582, 19.213], [1.956, 5.588, 19.226], [-0.01, 9.749, 20.523], [-0.003, 4.205, 20.523], [-0.008, 1.428, 20.582], [0.0, 6.973, 20.582]]}, "structure_relaxed_in_r2scan": {"lattice_angstrom": [[3.921, 5.545, 0.0], [-3.921, 5.545, 0.0], [-0.009, 2.229, 39.164]], "species": ["Ir", "Ir", "Ir", "Ir", "Ti", "Ti", "Ir", "Ir", "Si", "Ge", "Ge", "Si", "Si", "Ir", "Ir", "Ir", "Si", "Ge", "Ge", "Ge", "Si", "Si", "Ge", "Si", "Si", "Ge", "Ge", "Si", "Si", "Ge", "Ge", "Si", "Si", "Ge", "Ge", "Si", "Si", "Ge", "Ge", "Si", "Si", "Ge", "Ge", "Si", "Si", "Ge", "Ge", "Si", "Si", "Ge", "Ge", "Si", "Si", "Ge", "Ge", "Si", "Si", "Ge", "Ge", "Ge", "Ge", "Si", "Si", "Ir", "Si", "Si", "Ir", "Ir", "Ti", "Ti", "Ir", "Ir", "Ir", "Ir", "Ir", "Ir", "Ti", "Ti", "Ir", "Ir", "Ir", "Ir", "Ti", "Ti", "Ir", "Ir", "Ir", "Ir", "Ir", "Ir", "Ti", "Ti", "Ir", "Ir"], "cartesian_positions_angstrom": [[-1.955, 3.396, -17.283], [1.966, 6.113, -17.308], [-1.955, 6.174, -17.22], [1.966, 3.398, -17.21], [-0.047, 4.804, -16.067], [0.058, 10.349, -16.067], [-0.006, 1.943, -15.774], [0.017, 7.488, -15.775], [1.966, 6.365, -14.969], [-1.955, 3.302, -14.823], [1.966, 2.964, -14.703], [-0.378, 6.482, -13.48], [0.388, 0.937, -13.48], [-1.956, 4.688, -12.95], [1.965, 5.894, -12.772], [-1.956, 7.968, -12.27], [1.961, 8.06, -11.935], [0.259, 4.197, -11.751], [-0.251, 9.742, -11.75], [-1.958, 6.967, -9.992], [0.012, 5.553, -9.752], [-0.007, 11.099, -9.751], [1.962, 6.994, -9.718], [-1.959, 8.284, -7.92], [-1.959, 2.838, -7.784], [0.031, 4.164, -7.805], [-0.028, 9.709, -7.805], [-3.923, 5.552, -5.866], [0.004, 5.552, -5.866], [-1.959, 6.941, -5.912], [1.961, 6.94, -5.87], [-1.96, 8.317, -3.921], [-1.96, 2.772, -3.921], [0.0, 9.703, -3.921], [0.0, 4.158, -3.921], [0.0, 0.0, -1.96], [0.0, 5.545, -1.96], [-1.96, 6.931, -1.96], [1.96, 6.931, -1.96], [-1.96, 8.317, 0.0], [-1.96, 2.772, 0.0], [0.0, 9.703, 0.0], [0.0, 4.158, 0.0], [-3.921, 5.545, 1.96], [0.0, 5.545, 1.96], [-1.96, 6.931, 1.96], [1.96, 6.931, 1.96], [1.96, 2.772, 3.921], [-1.96, 2.772, 3.921], [0.0, 9.703, 3.921], [0.0, 4.158, 3.921], [-3.927, 5.532, 5.907], [0.005, 5.532, 5.907], [-1.961, 6.878, 5.799], [1.96, 6.938, 5.881], [1.959, 2.846, 7.6], [-1.962, 2.743, 7.858], [-0.01, 4.175, 7.91], [0.008, 9.72, 7.91], [-1.962, 7.448, 9.71], [1.958, 6.895, 9.82], [0.176, 5.257, 10.111], [3.739, 5.257, 10.111], [-1.963, 5.56, 11.034], [1.958, 3.467, 11.45], [-1.963, 3.145, 11.435], [-0.013, 4.231, 12.339], [0.008, 9.776, 12.339], [0.001, 1.398, 12.582], [-0.007, 6.942, 12.583], [1.958, 2.799, 13.758], [1.958, 5.579, 13.77], [-1.963, 2.758, 13.774], [-1.963, 5.619, 13.778], [-0.006, 6.991, 15.131], [0.001, 1.446, 15.131], [0.003, 4.214, 15.18], [-0.008, 9.759, 15.18], [1.957, 5.597, 16.485], [-1.963, 5.591, 16.478], [1.957, 2.831, 16.511], [-1.963, 2.843, 16.488], [0.001, 1.444, 17.84], [-0.007, 6.988, 17.84], [-0.003, 4.216, 17.838], [-0.003, 9.761, 17.838], [1.957, 2.824, 19.214], [-1.963, 2.826, 19.158], [-1.963, 5.581, 19.188], [1.957, 5.587, 19.194], [-0.006, 9.759, 20.494], [-0.0, 4.215, 20.494], [-0.012, 1.436, 20.545], [0.006, 6.98, 20.545]]}}, {"contact_face": "(110)", "contact_strains_percent": [1.8, 1.8], "area_angstrom2": 65.2, "formula": "Ge34Ir49Si41Ti18", "electron_barrier_eV": 0.74, "hole_barrier_eV": 0.29, "interface_energy_J_per_m2": 0.19, "rough_electron_barriers_at_the_semiconductors_upper_and_lower_faces_from_the_field_in_its_middle_eV": [0.84, 0.65], "k_mesh": [4, 4, 1], "largest_force_eV_per_angstrom": 0.114, "relaxation_settled": true, "thickest_mixed_layer_angstrom": 2.4, "contact_atoms": 67, "contact_atoms_over_3.6_angstrom_from_the_semiconductors": 41, "structure_from_the_learned_potential": {"lattice_angstrom": [[3.921, 5.545, 0.0], [-7.841, 5.545, 0.0], [0.761, -1.643, 38.596]], "species": ["Ti", "Ti", "Ti", "Ir", "Ir", "Ir", "Ir", "Ir", "Ir", "Ir", "Ir", "Ir", "Ti", "Ti", "Ti", "Ir", "Ir", "Ir", "Si", "Si", "Si", "Si", "Ir", "Si", "Ge", "Si", "Ge", "Ge", "Si", "Ge", "Si", "Si", "Ge", "Si", "Ge", "Si", "Si", "Si", "Ge", "Ge", "Ge", "Si", "Si", "Si", "Ge", "Ge", "Ge", "Si", "Si", "Si", "Ge", "Ge", "Ge", "Si", "Si", "Si", "Ge", "Ge", "Ge", "Si", "Si", "Si", "Ge", "Ge", "Ge", "Si", "Si", "Si", "Ge", "Ge", "Ge", "Si", "Si", "Si", "Ge", "Ge", "Ge", "Si", "Ge", "Ge", "Si", "Ge", "Si", "Ge", "Ge", "Si", "Si", "Ge", "Ir", "Ge", "Si", "Si", "Si", "Si", "Ir", "Ir", "Ti", "Ti", "Ti", "Si", "Ir", "Ir", "Ir", "Ir", "Ir", "Ir", "Ir", "Ir", "Ir", "Ti", "Ti", "Ti", "Ir", "Ir", "Ir", "Ir", "Ir", "Ir", "Ti", "Ti", "Ti", "Ir", "Ir", "Ir", "Ir", "Ir", "Ir", "Ir", "Ir", "Ir", "Ti", "Ti", "Ti", "Ir", "Ir", "Ir", "Ir", "Ir", "Ir", "Ir", "Ir", "Ir"], "cartesian_positions_angstrom": [[-1.104, 8.178, -15.285], [0.225, 4.482, -15.273], [-6.327, 6.333, -15.272], [2.82, 5.42, -15.246], [-3.708, 7.249, -15.243], [-2.402, 3.544, -15.2], [-3.041, 9.584, -13.938], [2.179, 3.108, -13.909], [-4.319, 4.92, -13.879], [-1.705, 5.822, -13.836], [-0.483, 2.189, -13.843], [0.858, 6.818, -13.817], [-3.642, 7.205, -12.73], [2.852, 5.431, -12.724], [-2.418, 3.625, -12.608], [-1.135, 8.155, -12.414], [-6.299, 6.374, -12.41], [0.256, 4.462, -12.286], [-4.834, 4.76, -11.536], [-0.147, 2.295, -11.458], [-5.598, 8.683, -11.472], [0.357, 6.669, -11.395], [-3.33, 9.468, -11.283], [-0.871, 4.881, -10.217], [-2.197, 7.498, -10.162], [-3.233, 5.318, -9.918], [-1.762, 1.525, -9.823], [-5.871, 6.729, -9.715], [-3.971, 10.931, -9.603], [-0.035, 4.175, -7.966], [-1.918, 8.382, -7.911], [1.942, 2.799, -7.885], [-3.837, 4.186, -7.856], [-1.934, 2.743, -7.768], [-3.936, 9.659, -7.649], [-3.902, 5.579, -5.899], [-7.837, 5.569, -5.802], [-0.017, 5.516, -5.94], [-1.924, 6.96, -5.933], [-5.892, 6.952, -5.904], [1.946, 6.886, -5.845], [-1.96, 8.317, -3.921], [-5.881, 8.317, -3.921], [-1.96, 2.772, -3.921], [-3.921, 4.158, -3.921], [-3.921, 9.703, -3.921], [0.0, 4.158, -3.921], [-3.921, 5.545, -1.96], [0.0, 0.0, -1.96], [0.0, 5.545, -1.96], [-1.96, 6.931, -1.96], [-5.881, 6.931, -1.96], [1.96, 6.931, -1.96], [-1.96, 8.317, 0.0], [-5.881, 8.317, 0.0], [-1.96, 2.772, 0.0], [-3.921, 4.158, 0.0], [-3.921, 9.703, 0.0], [0.0, 4.158, 0.0], [-3.921, 5.545, 1.96], [-7.841, 5.545, 1.96], [0.0, 5.545, 1.96], [-1.96, 6.931, 1.96], [-5.881, 6.931, 1.96], [1.96, 6.931, 1.96], [-1.96, 8.317, 3.921], [1.96, 2.772, 3.921], [-1.96, 2.772, 3.921], [-3.921, 4.158, 3.921], [-3.921, 9.703, 3.921], [0.0, 4.158, 3.921], [-3.908, 5.541, 5.882], [-7.887, 5.551, 5.902], [0.022, 5.533, 5.9], [-1.95, 6.913, 5.819], [-5.891, 6.905, 5.875], [1.955, 6.973, 5.962], [-1.979, 8.448, 7.637], [-3.836, 4.079, 7.781], [-0.015, 4.114, 7.846], [1.95, 2.755, 7.835], [-3.979, 9.739, 7.889], [-1.932, 2.626, 8.122], [-1.989, 6.893, 9.37], [-5.917, 6.783, 9.688], [0.044, 5.632, 9.725], [-3.87, 5.46, 9.777], [3.826, 5.474, 10.059], [-2.097, 1.723, 10.414], [-3.78, 3.355, 11.227], [-1.17, 4.055, 11.309], [-2.346, 8.014, 11.429], [1.788, 5.113, 11.482], [-4.641, 7.246, 11.61], [-4.126, 9.463, 12.202], [-2.976, 5.578, 12.287], [-0.336, 6.497, 12.612], [0.983, 2.778, 12.618], [-5.606, 4.779, 12.72], [-1.603, 1.849, 12.814], [-0.945, 4.168, 13.753], [-3.581, 3.222, 13.828], [1.609, 5.143, 13.842], [-2.249, 7.907, 13.838], [0.281, 0.611, 13.862], [-4.943, 7.014, 13.9], [-0.335, 6.506, 15.181], [-5.549, 4.681, 15.208], [0.991, 2.866, 15.219], [-2.929, 5.599, 15.242], [-4.237, 9.319, 15.268], [-1.645, 1.916, 15.457], [0.336, 0.527, 16.58], [-0.99, 4.232, 16.567], [-2.296, 7.914, 16.563], [1.643, 5.144, 16.59], [-3.598, 3.3, 16.564], [-4.884, 7.005, 16.59], [-0.34, 6.533, 17.954], [-5.557, 4.689, 17.976], [0.99, 2.84, 17.962], [-1.634, 1.915, 17.978], [-2.949, 5.602, 17.925], [-4.238, 9.314, 17.933], [1.633, 5.149, 19.306], [-3.598, 3.294, 19.289], [-4.901, 6.999, 19.295], [-0.978, 4.223, 19.303], [-2.28, 7.917, 19.276], [0.33, 0.534, 19.298], [-2.941, 5.609, 20.611], [-4.249, 9.311, 20.616], [-1.639, 1.916, 20.67], [-0.331, 6.531, 20.642], [-5.555, 4.687, 20.648], [0.981, 2.842, 20.648], [-0.975, 4.215, 22.031], [-2.286, 7.924, 21.982], [0.332, 0.534, 22.009], [-3.596, 3.298, 21.996], [-4.898, 6.996, 21.991], [1.628, 5.15, 22.025]]}, "structure_relaxed_in_r2scan": {"lattice_angstrom": [[3.921, 5.545, 0.0], [-7.841, 5.545, 0.0], [0.767, -1.67, 38.544]], "species": ["Ti", "Ti", "Ti", "Ir", "Ir", "Ir", "Ir", "Ir", "Ir", "Ir", "Ir", "Ir", "Ti", "Ti", "Ti", "Ir", "Ir", "Ir", "Si", "Si", "Si", "Si", "Ir", "Si", "Ge", "Si", "Ge", "Ge", "Si", "Ge", "Si", "Si", "Ge", "Si", "Ge", "Si", "Si", "Si", "Ge", "Ge", "Ge", "Si", "Si", "Si", "Ge", "Ge", "Ge", "Si", "Si", "Si", "Ge", "Ge", "Ge", "Si", "Si", "Si", "Ge", "Ge", "Ge", "Si", "Si", "Si", "Ge", "Ge", "Ge", "Si", "Si", "Si", "Ge", "Ge", "Ge", "Si", "Si", "Si", "Ge", "Ge", "Ge", "Si", "Ge", "Ge", "Si", "Ge", "Si", "Ge", "Ge", "Si", "Si", "Ge", "Ir", "Ge", "Si", "Si", "Si", "Si", "Ir", "Ir", "Ti", "Ti", "Ti", "Si", "Ir", "Ir", "Ir", "Ir", "Ir", "Ir", "Ir", "Ir", "Ir", "Ti", "Ti", "Ti", "Ir", "Ir", "Ir", "Ir", "Ir", "Ir", "Ti", "Ti", "Ti", "Ir", "Ir", "Ir", "Ir", "Ir", "Ir", "Ir", "Ir", "Ir", "Ti", "Ti", "Ti", "Ir", "Ir", "Ir", "Ir", "Ir", "Ir", "Ir", "Ir", "Ir"], "cartesian_positions_angstrom": [[-1.103, 8.189, -15.254], [0.215, 4.504, -15.253], [-6.326, 6.352, -15.252], [2.816, 5.436, -15.211], [-3.712, 7.267, -15.213], [-2.412, 3.557, -15.17], [-3.069, 9.61, -13.892], [2.176, 3.118, -13.876], [-4.328, 4.938, -13.826], [-1.728, 5.847, -13.815], [-0.478, 2.2, -13.817], [0.845, 6.829, -13.797], [-3.651, 7.201, -12.702], [2.841, 5.467, -12.683], [-2.432, 3.622, -12.589], [-1.158, 8.148, -12.399], [-6.305, 6.413, -12.314], [0.266, 4.48, -12.294], [-4.846, 4.743, -11.491], [-0.159, 2.33, -11.446], [-5.594, 8.71, -11.473], [0.332, 6.675, -11.373], [-3.336, 9.484, -11.255], [-0.854, 4.895, -10.197], [-2.235, 7.483, -10.147], [-3.232, 5.29, -9.906], [-1.772, 1.532, -9.833], [-5.863, 6.682, -9.663], [-3.965, 10.957, -9.579], [-0.039, 4.173, -7.958], [-1.901, 8.368, -7.908], [1.939, 2.799, -7.875], [-3.817, 4.176, -7.838], [-1.92, 2.726, -7.753], [-3.928, 9.636, -7.657], [-3.898, 5.577, -5.891], [-7.838, 5.547, -5.809], [-0.01, 5.52, -5.927], [-1.923, 6.958, -5.926], [-5.891, 6.94, -5.908], [1.953, 6.877, -5.838], [-1.96, 8.317, -3.921], [-5.881, 8.317, -3.921], [-1.96, 2.772, -3.921], [-3.921, 4.158, -3.921], [-3.921, 9.703, -3.921], [0.0, 4.158, -3.921], [-3.921, 5.545, -1.96], [0.0, 0.0, -1.96], [0.0, 5.545, -1.96], [-1.96, 6.931, -1.96], [-5.881, 6.931, -1.96], [1.96, 6.931, -1.96], [-1.96, 8.317, 0.0], [-5.881, 8.317, 0.0], [-1.96, 2.772, 0.0], [-3.921, 4.158, 0.0], [-3.921, 9.703, 0.0], [0.0, 4.158, 0.0], [-3.921, 5.545, 1.96], [-7.841, 5.545, 1.96], [0.0, 5.545, 1.96], [-1.96, 6.931, 1.96], [-5.881, 6.931, 1.96], [1.96, 6.931, 1.96], [-1.96, 8.317, 3.921], [1.96, 2.772, 3.921], [-1.96, 2.772, 3.921], [-3.921, 4.158, 3.921], [-3.921, 9.703, 3.921], [0.0, 4.158, 3.921], [-3.895, 5.554, 5.885], [-7.879, 5.55, 5.897], [0.03, 5.542, 5.894], [-1.94, 6.926, 5.815], [-5.884, 6.905, 5.875], [1.965, 6.98, 5.963], [-1.951, 8.456, 7.633], [-3.81, 4.094, 7.787], [-0.008, 4.116, 7.851], [1.96, 2.757, 7.823], [-3.97, 9.739, 7.89], [-1.922, 2.632, 8.115], [-1.956, 6.916, 9.37], [-5.919, 6.795, 9.7], [0.057, 5.641, 9.735], [-3.832, 5.506, 9.772], [3.832, 5.478, 10.038], [-2.079, 1.713, 10.405], [-3.792, 3.357, 11.233], [-1.175, 4.087, 11.306], [-2.315, 8.046, 11.408], [1.818, 5.139, 11.498], [-4.646, 7.239, 11.624], [-4.122, 9.458, 12.149], [-3.005, 5.578, 12.255], [-0.336, 6.496, 12.58], [0.956, 2.766, 12.605], [-5.592, 4.757, 12.698], [-1.618, 1.839, 12.817], [-0.961, 4.166, 13.738], [-3.601, 3.196, 13.807], [1.588, 5.144, 13.823], [-2.276, 7.874, 13.805], [0.287, 0.582, 13.842], [-4.963, 6.998, 13.884], [-0.347, 6.496, 15.158], [-5.567, 4.669, 15.188], [0.969, 2.846, 15.194], [-2.941, 5.578, 15.261], [-4.251, 9.313, 15.279], [-1.656, 1.906, 15.439], [0.319, 0.519, 16.574], [-0.995, 4.214, 16.562], [-2.302, 7.908, 16.559], [1.625, 5.132, 16.583], [-3.612, 3.282, 16.565], [-4.894, 6.989, 16.587], [-0.341, 6.523, 17.954], [-5.566, 4.677, 17.966], [0.974, 2.83, 17.958], [-1.635, 1.904, 17.95], [-2.955, 5.594, 17.908], [-4.256, 9.296, 17.917], [1.627, 5.131, 19.29], [-3.608, 3.295, 19.285], [-4.907, 6.992, 19.276], [-0.991, 4.216, 19.289], [-2.294, 7.904, 19.265], [0.318, 0.52, 19.278], [-2.947, 5.599, 20.601], [-4.25, 9.305, 20.605], [-1.643, 1.901, 20.638], [-0.339, 6.516, 20.639], [-5.56, 4.676, 20.637], [0.976, 2.83, 20.636], [-0.989, 4.206, 22.002], [-2.291, 7.912, 21.971], [0.322, 0.521, 21.979], [-3.609, 3.283, 21.977], [-4.904, 6.995, 21.953], [1.624, 5.141, 21.99]]}}], "notes_on_the_results": {"notes": ["at hole barriers under 0.13 eV the Fermi level is inside r²SCAN's own valence band, whose holes may hold the barrier up", "in all of its cells the two crystals have mixed, so the interface isn't abrupt: the barrier there is that of the mixed layer found, and not of the contact's own crystal and face, and the interface energy includes the heat of that reaction, as far as this thin cell and short search let it go", "the search could add or remove atoms at the chemical potentials given, as if from a reservoir, and the interface energy includes what that gained; had the two crystals been their only source, with pure elements left over, the same cells would give 0.22 J/m², or less if those elements reacted in turn"]}, "run_times": ["structure search with the learned potential PET-MAD, 5 runs (94 to 204 atoms): 714 to 1,632 s each on 16 vCPUs (AMD EPYC, Intel Xeon).", "r²SCAN relaxation in our DFT code, 2 runs (94 to 142 atoms): 99 to 367 s each on 16 vCPUs (Intel Xeon).", "r²SCAN single point in our DFT code (94 atoms): 291 s on 16 vCPUs (AMD EPYC).", "r²SCAN single point in our DFT code (142 atoms): 281 s on 16 vCPUs (AMD EPYC)."]}